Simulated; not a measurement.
{"conductor": "ZrSi2 (C49)", "space_group": "Cmcm (63)", "shape": "a free-standing wire along [100]", "atoms_in_the_bare_cut's_repeat": "Zr5Si10", "nominal_diameter_nm_at_r²SCAN's_lattice": 0.93, "series": ["The wires of ZrSi2 (C49) along [100]"], "about": "The ballistic conductance counts the channels that are open along the current, with the atoms at rest. It's the most that this perfect periodic structure could pass, with ideal contacts, and isn't a resistivity: a real line conducts far less once it's longer than a mean free path, and roughness can scatter its surface's states most.", "method": "Plane-wave PAW DFT in VASP, in r²SCAN, PBEsol and RPBE, at 450 eV, with the datasets Si and Zr_sv, about 11 Å of vacuum and no dipole correction. The structure is r²SCAN's, and in PBEsol and RPBE it's scaled evenly to that method's own bulk volume, without being relaxed again. The self-consistent run, which gives the work function, has a Gaussian smearing of 0.06 eV, and k-points that span 60 Å or more. In its fixed potential we took the bands and their slopes at 52 k-points in r²SCAN, on a mesh that is 3 times as fine near the Fermi level. Our own script then continued each level linearly across its cell of that mesh, found the chemical potential at 300 K, and averaged the number of open channels over the electrons' energies. The bulk's values are calculated likewise, along the same direction. The nominal diameter and cross-section are those of a cylinder that holds the conductor's atoms at the bulk's mean volume for an atom. The excess energy is at 0 K, over as much of the bulk crystal as its atoms make. 1 fΩ m² is 10⁻¹⁵ Ω m², and one quantum is 77.5 µS.", "structure_found_by": "Of the round cuts of about this diameter through the crystal, we took the one that breaks the fewest bonds for its girth and keeps near the formula, by a count of bonds and not by DFT. It keeps r²SCAN's bulk lattice along its axis, in the shortest repeat. PBEsol relaxed all its atoms, both as cut and from a shaken start with no symmetry. The shaken one ended no lower, to within 6 meV, so r²SCAN then relaxed the other. Longer repeats and other packings weren't searched, so it needn't be the lowest form, and a real wire might reconstruct or break up. r²SCAN's relaxation has 0.1 eV of smearing, and k-points that span 80 Å or more. With those it also tried a start with parallel moments and one with mixed signs. The cell is 0.010 eV lower with moments, so it was relaxed again with them, and the other methods start from those. Each method's final run also started from larger moments, whose state is taken, with no further relaxation, if it's over 3 meV lower. r²SCAN was also searched again with its final run's settings, from parallel and mixed moments, and the lowest settled state is taken if it's over 3 meV lower, in that method alone and with no further relaxation. Another magnetic order may be lower still.", "tests": "Our sums gave free electrons' exact conductance within 1% in one, two and three dimensions, but they can miscount at a node or a small gap, usually upwards, unless the mesh there is very fine. Several metals' bulk conductances are within about 1% of those that a second code, our DFT code, gave by another method, and CoSi's and CuAl2's within 3%. A finer mesh moved most tested bulks' by at most about 1%. In six wires, of Cu, Ru, Mo, NiAl, CoSi and NbAs, a cutoff of 600 eV, 5 Å more vacuum or denser k-points in the self-consistent run moved r²SCAN's conductance by at most 1.3%, its excess energy by 0.2% and its work function by 0.09 eV (2%). Two other settings matter more. ", "lab_check": "The conductance hasn't been checked against measurements. The work functions missed our check, on 24 clean faces of ten elements, in films of 1.5 nm or more, against Derry, Kern and Worth's recommended values (as arXiv:1902.07811 quotes them). On average r²SCAN's were 0.28 eV (5.9%) off, PBEsol's 0.20 eV (4.2%) and RPBE's 0.41 eV (8.7%), mostly too low, where our mark was 5%. Their changes between faces were 38 to 43% off, against a mark of 35%, though about 89% had the right sign.", "doubts": ["Some of these results are doubtful; see the notes after them."], "results": {"r²SCAN": {"ballistic_conductance_along": {"[100]": {"in_quanta_of_2e2_over_h": 1.99, "per_area_of_the_cross_section_per_fOhm_m2": 0.226, "the_bulk's_per_fOhm_m2": 0.332, "over_the_bulk's": 0.682, "quanta_with_the_chemical_potential_shifted_by_eV": {"-0.2": 3.03, "-0.1": 1.58, "+0.1": 2.67, "+0.2": 3.6}, "percent_in_the_up_spin": 73, "conductivity_over_the_bulk's_if_all_states_had_one_lifetime": 0.432}}, "density_of_states_at_the_chemical_potential_per_eV_and_atom_of_the_conductor": 0.35, "the_bulk's_density_of_states": 0.206, "work_function_eV": 3.83, "excess_energy_eV_per_atom": 0.815, "excess_energy_per_nominal_surface_J_m2": 1.82, "moments_in_the_atoms'_spheres_muB": {"least": -0.01, "most": 0.2, "sum": 0.56}}, "PBEsol": {"lengths_scaled_by": 0.9918, "ballistic_conductance_along": {"[100]": {"in_quanta_of_2e2_over_h": 2.46, "per_area_of_the_cross_section_per_fOhm_m2": 0.284, "the_bulk's_per_fOhm_m2": 0.34, "over_the_bulk's": 0.836, "quanta_with_the_chemical_potential_shifted_by_eV": {"-0.2": 3.89, "-0.1": 2.7, "+0.1": 3.18, "+0.2": 3.36}, "percent_in_the_up_spin": 59, "conductivity_over_the_bulk's_if_all_states_had_one_lifetime": 0.438}}, "density_of_states_at_the_chemical_potential_per_eV_and_atom_of_the_conductor": 0.54, "the_bulk's_density_of_states": 0.217, "work_function_eV": 3.88, "excess_energy_eV_per_atom": 0.872, "excess_energy_per_nominal_surface_J_m2": 1.98, "moments_in_the_atoms'_spheres_muB": {"least": 0.0, "most": 0.15, "sum": 0.48}}, "RPBE": {"lengths_scaled_by": 1.0066, "ballistic_conductance_along": {"[100]": {"in_quanta_of_2e2_over_h": 2.15, "per_area_of_the_cross_section_per_fOhm_m2": 0.241, "the_bulk's_per_fOhm_m2": 0.341, "over_the_bulk's": 0.707, "quanta_with_the_chemical_potential_shifted_by_eV": {"-0.2": 3.43, "-0.1": 1.97, "+0.1": 3.3, "+0.2": 3.77}, "percent_in_the_up_spin": 65, "conductivity_over_the_bulk's_if_all_states_had_one_lifetime": 0.387}}, "density_of_states_at_the_chemical_potential_per_eV_and_atom_of_the_conductor": 0.464, "the_bulk's_density_of_states": 0.232, "work_function_eV": 3.71, "excess_energy_eV_per_atom": 0.714, "excess_energy_per_nominal_surface_J_m2": 1.57, "moments_in_the_atoms'_spheres_muB": {"least": 0.0, "most": 0.17, "sum": 0.54}}, "PBEsol+SOC": {"no_result": "It's magnetic in PBEsol, and we added spin–orbit coupling only where there are no moments."}}, "agreement_on_the_conductance_per_area": {"[100]": {"range_across_methods_as_percent_of_their_mean": 23, "it_is": "below the bulk's in every method"}}, "inside_the_wire": {"about": "In r²SCAN. The shares of the conductance along [100] weigh each state by its projections on the atoms' spheres, which favour d orbitals.", "a_bond_joins_atoms_of_the_ideal_cut_within_A": 3.27, "percent_of_the_bulk's_bonds_lost": 26, "mean_change_in_a_bond's_length_percent": -1.9, "widest_distance_across_between_nuclei_A": 7.9, "percent_of_atoms_that_lost_a_bond": 73, "percent_of_the_conductance_on_those": 85}, "structure_in_r²SCAN": {"repeat_A": [[3.689, 0.0, 0.0]], "currents'_directions": {"[100]": [1.0, 0.0, 0.0]}, "atoms_A": [["Zr", 0.001, 4.95, 8.302], ["Si", 1.845, 3.092, 9.048], ["Si", 1.845, 4.95, 10.803], ["Si", 1.845, 6.808, 9.048], ["Si", 1.844, 4.95, 5.993], ["Si", -0.001, 3.206, 6.029], ["Zr", 0.0, 3.049, 11.081], ["Si", -0.001, 6.694, 6.03], ["Zr", 0.0, 1.235, 8.463], ["Zr", 0.0, 6.851, 11.081], ["Si", 1.845, 1.164, 10.477], ["Zr", 0.0, 8.665, 8.464], ["Si", 1.844, 1.865, 6.654], ["Si", 1.845, 8.736, 10.478], ["Si", 1.844, 8.035, 6.654]], "their_moments_muB": [0.07, 0.0, -0.01, 0.0, 0.01, -0.01, 0.18, -0.01, 0.05, 0.18, -0.01, 0.05, 0.0, -0.01, 0.0]}, "notes_on_the_results": {"doubts": ["An atom moved by 0.8 Å from the ideal cut, so this has partly rebuilt itself, and may no longer have the named faces or the crystal's packing.", "It has moments in r²SCAN, unlike the bulk in these runs. r²SCAN tends to overestimate a metal's moments, so they may be too large or spurious.", "Its moments gain only 10 meV, on few k-points, and weren't checked on denser ones, which removed some such gains in other wires.", "In RPBE the conductance changes by over half within 0.1 eV of the chemical potential, so a small error in the levels would move it much."]}, "run_times": ["r²SCAN relaxation of a bulk crystal, in VASP, 2 runs (6 atoms): 143 to 250 s each on 16 vCPUs (AMD EPYC, Intel Xeon).", "r²SCAN bands of a bulk crystal, in VASP (6 atoms): 4,991 s on 32 vCPUs (AMD EPYC).", "PBEsol relaxation of a bulk crystal, in VASP, 2 runs (6 atoms): 55 to 274 s each on 16 vCPUs (AMD EPYC, Intel Xeon).", "PBEsol bands of a bulk crystal, in VASP (6 atoms): 1,603 s on 32 vCPUs (Intel Xeon).", "RPBE relaxation of a bulk crystal, in VASP, 2 runs (6 atoms): 57 to 218 s each on 16 vCPUs (AMD EPYC, Intel Xeon).", "RPBE bands of a bulk crystal, in VASP (6 atoms): 1,637 s on 32 vCPUs (AMD EPYC).", "PBEsol bands with spin–orbit coupling of a bulk crystal, in VASP (6 atoms): 8,973 s on 32 vCPUs (Intel Xeon).", "PBEsol relaxation of a wire, in VASP, 2 runs (15 atoms): 215 to 330 s each on 32 vCPUs (AMD EPYC).", "r²SCAN relaxation of a wire, in VASP, 2 runs (15 atoms): 878 to 1,300 s each on 32 vCPUs (AMD EPYC).", "r²SCAN single point of a wire, in VASP, 5 runs (15 atoms): 313 to 442 s each on 32 vCPUs (AMD EPYC, Intel Xeon).", "r²SCAN relaxation of a wire, in VASP, which ended unfinished (15 atoms): 1,124 s on 32 vCPUs (AMD EPYC).", "r²SCAN bands of a wire, in VASP (15 atoms): 1,358 s on 32 vCPUs (AMD EPYC).", "r²SCAN single point of a bulk crystal, in VASP (6 atoms): 413 s on 16 vCPUs (AMD EPYC).", "PBEsol bands of a wire, in VASP (15 atoms): 612 s on 32 vCPUs (AMD EPYC).", "PBEsol single point of a wire, in VASP (15 atoms): 160 s on 32 vCPUs (AMD EPYC).", "PBEsol single point of a bulk crystal, in VASP (6 atoms): 188 s on 16 vCPUs (AMD EPYC).", "RPBE bands of a wire, in VASP (15 atoms): 723 s on 32 vCPUs (AMD EPYC).", "RPBE single point of a wire, in VASP (15 atoms): 179 s on 32 vCPUs (AMD EPYC).", "RPBE single point of a bulk crystal, in VASP (6 atoms): 163 s on 16 vCPUs (AMD EPYC)."]}